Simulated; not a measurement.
{"material": "amorphous Fe₇₀Co₁₈B₁₂", "nominal_atomic_percent": {"B": 12.0, "Co": 18.0, "Fe": 70.0}, "how_its_cells_were_made": "The learned potential PET-OMat-S 1.0 cooled 4 melts of about 100 atoms (starting temperature 2600 to 2800 K) at 71 to 78 K/ps, with its pressure corrected to DFT's, to 45% of their starting temperature, and then to 300 K in a few ps. VASP, in r²SCAN at one k-point, with collinear spin from a ferromagnetic start, then relaxed each glass's atoms and volume at 0 K. So fast a quench leaves more disorder than a real glass has, and the composition may really crystallise or unmix.", "cell": "Number 1 of 4. One cell's values scatter about the glass's.", "atoms_in_the_cell": {"B": 12, "Co": 18, "Fe": 70}, "structure": {"method": "A learned potential's quench, relaxed in r²SCAN by VASP.", "cubic_cell_side_angstrom": 10.325, "positions_angstrom": {"B": [[6.22, 9.36, 6.57], [7.4, 9.92, 9.39], [8.76, 2.45, 7.98], [0.04, 9.82, 5.0], [7.43, 8.83, 7.82], [7.41, 6.0, 4.42], [6.6, 2.9, 4.97], [6.69, 6.45, 2.91], [1.68, 2.98, 9.01], [3.74, 7.29, 5.64], [5.38, 5.02, 10.2], [9.82, 9.05, 2.01]], "Co": [[4.62, 0.96, 1.39], [1.54, 9.53, 8.2], [8.64, 10.17, 3.41], [3.33, 4.51, 0.44], [9.49, 7.51, 0.6], [4.76, 2.95, 6.16], [2.88, 6.77, 0.93], [1.48, 5.0, 9.22], [0.94, 10.02, 3.07], [6.06, 10.09, 3.06], [5.35, 6.41, 4.59], [0.46, 2.85, 7.35], [5.26, 7.8, 2.44], [8.51, 9.85, 0.75], [5.56, 9.4, 8.66], [1.08, 7.58, 2.31], [8.72, 4.24, 4.52], [3.26, 0.53, 3.34]], "Fe": [[1.5, 2.14, 3.2], [9.75, 8.15, 3.96], [8.92, 7.17, 7.9], [7.15, 1.41, 1.42], [2.65, 4.03, 7.36], [8.56, 3.66, 1.3], [0.69, 6.04, 4.12], [7.0, 7.07, 6.45], [7.32, 3.64, 9.63], [5.03, 1.01, 7.53], [0.75, 7.28, 9.12], [3.54, 0.01, 9.63], [2.15, 8.6, 4.67], [2.26, 4.69, 2.89], [8.64, 1.35, 9.66], [4.88, 3.59, 8.72], [4.57, 4.22, 4.15], [9.01, 5.57, 9.74], [9.11, 6.44, 5.53], [9.91, 1.36, 1.7], [6.53, 5.68, 8.48], [3.47, 9.28, 6.88], [0.54, 5.48, 1.11], [3.25, 6.91, 3.44], [4.89, 8.76, 4.76], [1.33, 3.16, 0.88], [7.97, 2.13, 3.47], [0.88, 1.12, 9.5], [4.73, 5.32, 6.68], [7.64, 8.13, 1.98], [1.03, 9.24, 0.45], [9.94, 3.37, 9.53], [4.29, 0.66, 5.35], [3.35, 9.01, 1.73], [7.4, 7.81, 9.69], [10.24, 3.8, 2.88], [7.04, 5.78, 0.9], [5.38, 2.01, 3.53], [2.62, 1.5, 7.6], [10.11, 0.6, 7.07], [4.99, 7.55, 7.52], [6.77, 0.63, 5.19], [2.45, 6.97, 7.23], [5.87, 9.51, 0.66], [6.0, 1.4, 9.65], [3.17, 8.11, 9.31], [8.56, 9.27, 6.02], [8.71, 4.53, 7.4], [6.7, 2.91, 7.4], [1.78, 0.54, 5.52], [5.16, 7.19, 0.04], [8.87, 6.05, 2.71], [7.24, 8.15, 4.31], [4.78, 5.46, 2.05], [5.64, 3.31, 1.07], [3.82, 5.78, 8.9], [3.4, 2.29, 9.95], [8.46, 2.35, 5.97], [6.82, 4.71, 5.83], [9.43, 9.33, 8.82], [0.67, 3.87, 5.3], [0.5, 5.64, 7.1], [6.75, 4.32, 3.13], [2.7, 5.46, 5.33], [2.84, 2.7, 4.98], [7.54, 0.61, 7.59], [3.53, 2.85, 2.2], [2.16, 0.86, 1.24], [0.45, 8.25, 6.49], [10.07, 1.55, 4.54]]}}, "density": {"method": "The volume that VASP's r²SCAN gave after the learned potential's quench.", "known_error": "Against 31 measured amorphous metals it was 3% high on average, and its root-mean-square error in a change was 9%.", "g_per_cm3": 7.69}}